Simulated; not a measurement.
{"formula": "C6H6Br2Cl2CuN4", "space_group": "C2/c", "property": "band gap", "method": {"name": "HSE06, without phonons or spin–orbit coupling", "program": "dft", "known_error": "In our tests on 44 magnetic insulators of 3d metals, HSE06 missed the measured gap, mostly an edge of absorption, by 0.7 eV on average, and was usually too wide."}, "notes": ["Whether the gap is direct is judged in the zone of the magnetic cell, which is twice as large as the crystal's primitive cell and folds its bands.", "Excitations within a partly filled d shell can absorb light far below this gap.", "The remaining notes are on the crystal's structure and ground state.", "r²SCAN binds monovalent Cu in halides too weakly against divalent Cu and the metal, by 0.3 to 0.5 eV for each Cu atom in our tests against measurement. So it makes the real CuCl, CuBr and CuI unstable, and halides with less Cu too stable.", "r²SCAN+rVV10 can choose the wrong magnetic order, or give one to a crystal that really has none."], "values": {"band_gap_eV": 2.67, "gap_type": "indirect", "least_direct_gap_eV": 2.71, "sizes_of_the_largest_moments_within_atomic_spheres_μB": {"Cu": 0.64}}, "structure": {"cell": {"a": 8.092, "b": 12.46, "c": 11.583, "beta": 90.01}, "sites": [["Cu", "4e", 0, 0.1349, 0.25], ["C", "8f", 0.0223, 0.2605, 0.0409], ["C", "8f", 0.1061, 0.1744, 0.5973], ["C", "8f", 0.1135, 0.1157, 0.498], ["N", "8f", 0.0202, 0.2661, 0.5706], ["N", "8f", 0.0328, 0.1708, 0.4115], ["H", "8f", 0.0105, 0.3273, 0.8751], ["H", "8f", 0.1544, 0.1594, 0.6824], ["H", "8f", 0.1711, 0.0392, 0.4827], ["Br", "8f", 0.223, 0.4312, 0.7763], ["Cl", "8f", 0.1228, 0.3598, 0.1116]], "relaxed_in": "r²SCAN+rVV10", "starting_structure": "a measured one from the Crystallography Open Database"}, "ground_state": {"method": "r²SCAN+rVV10", "program": "dft", "energy_above_hull_meV_per_atom": 232, "band_gap_eV": 1.2, "magnetic_order": "antiferromagnetic"}, "notes_on_the_results": {"notes": ["The remaining notes are on the crystal's structure and ground state.", "Its volume ends 7% smaller than in the measured structure from which it began. The calculation leaves out thermal and zero-point expansion."]}, "run_times": {"this_property": ["HSE06 single point with band energies (84 atoms, 4 k-points, bands at 7 k-points, spin-polarised): 2.1 min on 32 vCPUs (Intel Xeon)."]}}